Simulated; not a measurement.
{"material": "amorphous Hf₀.₅Y₀.₅O₁.₀₇N₀.₄₆ on GaN", "family": "amorphous insulators on GaN and silicon carbide", "design": {"channel": "GaN", "host": "Y", "guest": "Hf", "share": 0.5, "nitrogen": 0.3}, "what": "one cell of amorphous Hf₀.₅Y₀.₅O₁.₀₇N₀.₄₆", "formula": "Hf20Y20N18O43", "method": "Quenched from the melt with the learned potential PET-MAD, which also gave the vibrations, and relaxed with its cell in r²SCAN (our DFT code). The gap with vibrations is from one snapshot, so its difference from the gap at rest is noisy. A gap is at Γ. It passes over one filled level for every 20 anions, and up to as many empty ones that are spread over fewer than ten atoms. The optical permittivity is from r²SCAN in VASP.", "check_against_measurements": {"summary": "Barriers for holes were compared with 18 photoemission values from three groups, mostly of simple oxides on GaN. A change of insulator within one group's values was 0.63 eV off, against 1.03 eV for predicting no change, but among the metal oxides alone it was hardly better than predicting no change. Barriers for electrons failed the same check (1.6 eV off, no better than no change), and oxynitrides, the interface's own dipole and the other properties are unchecked.", "properties": {"barrier for holes": {"bar": "missed, with an error in a change of 0.63 eV, where 0.5 was allowed and predicting no change gives 1.03", "least_change_taken_as_resolved": "0.65 eV"}}, "failed": {"barrier for electrons": "an error in a change of 1.63 eV, against a bar of 0.50 and 1.60 for predicting no change"}}, "known_limit": "Against 12 measured cases on GaN and SiC, ten of this method's conduction edges were within about 0.8 eV, as often high as low. MgO's was about 3 eV too low, and that of an oxide of Al and Ti 1.5 eV too high. So a change in the barrier for electrons between insulators was no better than predicting none.", "caveats": ["By our own rule, a cell is partly crystallised if its cations' strongest Bragg peak is over half a perfect crystal's. Glassy ones have 0.15 to 0.4 of it, and some lie between.", "The hybrid's gaps of these glasses can miss those of real films by about 2 eV either way. Silica's is 9.9 eV against a measured 8.9 (Afanas'ev and Stesmans, 2000), and MgO's barriers on GaN are 2.3 eV for holes and 0.1 for electrons, against a measured 1.2 and 2.8 (Supardan and colleagues, 2019)."], "quench_ps": 13.8, "partly_crystallised": false, "density_g_cm3": 7.17, "optical_permittivity_zz": 4.649, "gap_ev": {"r2scan": 3.112, "hse06": 3.893, "dielectric_dependent_pbe0": 4.359, "dielectric_dependent_pbe0_with_vibrations": 4.223}, "cations": {"Hf": {"anions_around": 5.7, "median_bond_angstrom": 2.117}, "Y": {"anions_around": 6.2, "median_bond_angstrom": 2.321}}, "largest_force_left_ev_angstrom": 0.029, "structure_from_learned_potential": {"lattice_angstrom": [[11.297, 0.0, 0.0], [0.0, 11.297, 0.0], [0.0, 0.0, 11.297]], "sites_fractional": [["Hf", 0.5467, 0.2344, 0.5169], ["Y", 0.8296, 0.8784, 0.8435], ["Y", 0.1651, 0.8952, 0.051], ["N", 0.0794, 0.514, 0.2285], ["Y", 0.7971, 0.8766, 0.5387], ["O", 0.4581, 0.6819, 0.9403], ["N", 0.4308, 0.1398, 0.6166], ["Hf", 0.0812, 0.1444, 0.817], ["O", 0.512, 0.4275, 0.5236], ["Y", 0.3861, 0.7381, 0.7533], ["O", 0.9029, 0.0632, 0.2086], ["Hf", 0.7906, 0.3858, 0.5274], ["O", 0.9607, 0.0067, 0.7732], ["N", 0.1885, 0.7792, 0.6751], ["N", 0.3933, 0.6936, 0.5571], ["Hf", 0.2983, 0.621, 0.9966], ["O", 0.6494, 0.1118, 0.1747], ["Hf", 0.4677, 0.3977, 0.0415], ["Hf", 0.0745, 0.9163, 0.6505], ["Hf", 0.8618, 0.6155, 0.6744], ["Y", 0.6974, 0.717, 0.2916], ["Y", 0.6105, 0.3951, 0.7643], ["O", 0.8212, 0.4432, 0.7209], ["O", 0.4099, 0.4755, 0.1981], ["O", 0.1756, 0.1889, 0.4319], ["O", 0.4503, 0.2447, 0.3533], ["O", 0.0784, 0.8123, 0.1946], ["Y", 0.1111, 0.3391, 0.3327], ["Hf", 0.0022, 0.3973, 0.744], ["O", 0.4546, 0.2271, 0.0519], ["Y", 0.7794, 0.1637, 0.3408], ["Y", 0.963, 0.5943, 0.395], ["Hf", 0.2623, 0.8098, 0.4921], ["O", 0.6285, 0.7898, 0.4873], ["Y", 0.5254, 0.9423, 0.5701], ["N", 0.3722, 0.9521, 0.4387], ["Hf", 0.0808, 0.4406, 0.0575], ["Hf", 0.6699, 0.2244, 0.0303], ["O", 0.8265, 0.2914, 0.1092], ["Hf", 0.1069, 0.7066, 0.8316], ["O", 0.2609, 0.5756, 0.8081], ["N", 0.275, 0.4381, 0.0165], ["Hf", 0.5642, 0.611, 0.5381], ["O", 0.2729, 0.1943, 0.8762], ["O", 0.6561, 0.8652, 0.9729], ["N", 0.1244, 0.941, 0.4828], ["O", 0.6094, 0.3647, 0.1732], ["Y", 0.6412, 0.6389, 0.9178], ["Y", 0.0057, 0.1597, 0.5321], ["O", 0.1753, 0.3856, 0.6814], ["N", 0.6459, 0.4267, 0.9618], ["N", 0.8039, 0.0858, 0.9785], ["O", 0.6161, 0.1906, 0.8598], ["O", 0.2492, 0.4527, 0.4144], ["Y", 0.2546, 0.5884, 0.2765], ["O", 0.0082, 0.5317, 0.5765], ["O", 0.714, 0.9616, 0.6956], ["Y", 0.2154, 0.5458, 0.5754], ["Hf", 0.2736, 0.0832, 0.5279], ["N", 0.6882, 0.265, 0.6262], ["N", 0.0977, 0.0773, 0.9972], ["O", 0.5655, 0.5913, 0.7249], ["O", 0.1621, 0.6807, 0.4216], ["N", 0.9282, 0.3139, 0.4272], ["O", 0.781, 0.6977, 0.8104], ["O", 0.9295, 0.7946, 0.6627], ["O", 0.6713, 0.6305, 0.1063], ["Y", 0.9549, 0.6898, 0.1088], ["N", 0.0757, 0.3315, 0.8991], ["Hf", 0.9471, 0.1566, 0.0711], ["Hf", 0.5195, 0.4135, 0.3261], ["O", 0.0001, 0.5767, 0.7962], ["Hf", 0.2524, 0.1682, 0.0536], ["N", 0.7612, 0.572, 0.5266], ["Hf", 0.7282, 0.9575, 0.1066], ["O", 0.3259, 0.7232, 0.1395], ["O", 0.9995, 0.8086, 0.9359], ["O", 0.4526, 0.9207, 0.7563], ["Y", 0.4594, 0.8472, 0.0613], ["O", 0.9105, 0.5084, 0.0331], ["O", 0.6781, 0.3306, 0.393], ["Y", 0.9865, 0.92, 0.3282], ["O", 0.1112, 0.2672, 0.1457], ["O", 0.8308, 0.5739, 0.2535], ["O", 0.8275, 0.8312, 0.1703], ["N", 0.9531, 0.2302, 0.7087], ["Y", 0.4401, 0.109, 0.8077], ["O", 0.8835, 0.7716, 0.3949], ["N", 0.332, 0.0118, 0.1023], ["Hf", 0.2606, 0.3825, 0.8402], ["O", 0.609, 0.0796, 0.4349], ["N", 0.8738, 0.0355, 0.458], ["Hf", 0.7584, 0.472, 0.1198], ["O", 0.4355, 0.3704, 0.8448], ["O", 0.5628, 0.5865, 0.3552], ["N", 0.1727, 0.0727, 0.6805], ["Y", 0.4761, 0.0587, 0.2816], ["O", 0.5806, 0.8888, 0.205], ["O", 0.1183, 0.6201, 0.0036], ["Y", 0.7778, 0.1375, 0.7492], ["O", 0.2562, 0.7895, 0.915]]}, "structure_after_r2scan": {"lattice_angstrom": [[11.167, -0.018, 0.07], [-0.018, 11.364, -0.296], [0.07, -0.296, 11.485]], "sites_fractional": [["Hf", 0.5367, 0.2389, 0.5168], ["Y", 0.8196, 0.892, 0.8482], ["Y", 0.1489, 0.9015, 0.0526], ["N", 0.0865, 0.5054, 0.2285], ["Y", 0.7976, 0.8646, 0.544], ["O", 0.4537, 0.6946, 0.9321], ["N", 0.4278, 0.1456, 0.6186], ["Hf", 0.0768, 0.1522, 0.8173], ["O", 0.5071, 0.4294, 0.5138], ["Y", 0.3835, 0.751, 0.7551], ["O", 0.9347, 0.0847, 0.2368], ["Hf", 0.7888, 0.3905, 0.5226], ["O", 0.9521, 0.0154, 0.7785], ["N", 0.1865, 0.7859, 0.6807], ["N", 0.391, 0.6922, 0.5627], ["Hf", 0.2965, 0.6238, 0.9885], ["O", 0.647, 0.1037, 0.1885], ["Hf", 0.4731, 0.3896, 0.0364], ["Hf", 0.0703, 0.9202, 0.6546], ["Hf", 0.8617, 0.62, 0.6732], ["Y", 0.7031, 0.7062, 0.3025], ["Y", 0.6201, 0.4039, 0.769], ["O", 0.8221, 0.4483, 0.7111], ["O", 0.4102, 0.4485, 0.1994], ["O", 0.1802, 0.1835, 0.4313], ["O", 0.4494, 0.2408, 0.3525], ["O", 0.0663, 0.8143, 0.1896], ["Y", 0.1162, 0.3303, 0.33], ["Hf", 0.0068, 0.403, 0.7387], ["O", 0.4703, 0.2139, 0.0288], ["Y", 0.7763, 0.152, 0.3562], ["Y", 0.9684, 0.5883, 0.3904], ["Hf", 0.2613, 0.8069, 0.4967], ["O", 0.6266, 0.7867, 0.4869], ["Y", 0.5255, 0.9467, 0.5728], ["N", 0.3704, 0.9473, 0.4457], ["Hf", 0.0877, 0.4432, 0.0565], ["Hf", 0.6744, 0.2004, 0.0387], ["O", 0.8301, 0.2885, 0.0819], ["Hf", 0.1043, 0.7109, 0.831], ["O", 0.2598, 0.5795, 0.8047], ["N", 0.2881, 0.4452, 0.0068], ["Hf", 0.5601, 0.6083, 0.5383], ["O", 0.2714, 0.1942, 0.8757], ["O", 0.6423, 0.8598, 0.9784], ["N", 0.1211, 0.9351, 0.4895], ["O", 0.619, 0.3548, 0.1636], ["Y", 0.6407, 0.6547, 0.922], ["Y", 0.0089, 0.1632, 0.5322], ["O", 0.1805, 0.3884, 0.6747], ["N", 0.6309, 0.4577, 0.9654], ["N", 0.8024, 0.0581, 0.0078], ["O", 0.6461, 0.1925, 0.861], ["O", 0.2486, 0.4482, 0.4106], ["Y", 0.2664, 0.5776, 0.2732], ["O", 0.0142, 0.5424, 0.574], ["O", 0.7069, 0.958, 0.6949], ["Y", 0.2209, 0.5448, 0.5717], ["Hf", 0.2718, 0.0834, 0.5327], ["N", 0.6838, 0.2717, 0.6179], ["N", 0.0933, 0.0803, 0.9915], ["O", 0.5678, 0.5872, 0.7188], ["O", 0.1703, 0.6773, 0.4157], ["N", 0.9321, 0.3138, 0.4338], ["O", 0.7745, 0.7078, 0.8059], ["O", 0.9285, 0.7973, 0.6681], ["O", 0.7267, 0.6509, 0.0932], ["Y", 0.9394, 0.6947, 0.0968], ["N", 0.0849, 0.3436, 0.8872], ["Hf", 0.9467, 0.1481, 0.0839], ["Hf", 0.5269, 0.403, 0.3216], ["O", 0.9945, 0.5818, 0.7962], ["Hf", 0.2499, 0.1654, 0.0485], ["N", 0.7631, 0.5756, 0.5243], ["Hf", 0.7106, 0.942, 0.1198], ["O", 0.3307, 0.7115, 0.1401], ["O", 0.9894, 0.8101, 0.9383], ["O", 0.4484, 0.9339, 0.754], ["Y", 0.4408, 0.8515, 0.0613], ["O", 0.9182, 0.5025, 0.0333], ["O", 0.6811, 0.3241, 0.3894], ["Y", 0.9852, 0.9166, 0.3337], ["O", 0.1201, 0.2702, 0.138], ["O", 0.8212, 0.5532, 0.2601], ["O", 0.8234, 0.8465, 0.1988], ["N", 0.9535, 0.235, 0.7084], ["Y", 0.4513, 0.1297, 0.8107], ["O", 0.8862, 0.763, 0.3955], ["N", 0.3193, 0.0155, 0.1095], ["Hf", 0.2655, 0.3819, 0.8319], ["O", 0.6022, 0.0799, 0.4381], ["N", 0.8668, 0.033, 0.4798], ["Hf", 0.7602, 0.471, 0.1071], ["O", 0.443, 0.3487, 0.8328], ["O", 0.5599, 0.5797, 0.3518], ["N", 0.1648, 0.0812, 0.679], ["Y", 0.4654, 0.0497, 0.2919], ["O", 0.5593, 0.8847, 0.2081], ["O", 0.1154, 0.6218, 0.002], ["Y", 0.7777, 0.1382, 0.7183], ["O", 0.2502, 0.7962, 0.9217]]}, "run_times": ["r²SCAN and HSE06 on the channel's crystal in our DFT code (4 atoms): 11 s on 16 vCPUs (Intel Xeon).", "melt, quench and vibrations of the glass with PET-MAD, 6 runs (101 atoms): 1,711 to 2,421 s each on 4 vCPUs (AMD EPYC).", "r²SCAN relaxation of the glass in our DFT code, 6 runs (101 atoms): 161 to 929 s each on 16 vCPUs (AMD EPYC, Intel Xeon).", "levels of the glass in our DFT code, once with HSE06 and twice with dielectric-dependent PBE0, 6 runs (101 atoms): 604 to 1,437 s each on 16 vCPUs (AMD EPYC, Intel Xeon).", "melt and quench of the insulator on the channel with PET-MAD, 10 runs (282 atoms): 1,095 to 2,235 s each on 16 vCPUs (AMD EPYC, Intel Xeon).", "r²SCAN relaxation of the stack in our DFT code, 10 runs (372 atoms): 443 to 841 s each on 16 vCPUs (AMD EPYC, Intel Xeon)."]}